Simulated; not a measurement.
{"formula": "TaV5Mo6", "space_group": "Immm", "property": "plasma frequency and Fermi velocity", "method": {"name": "r²SCAN", "program": "The DFT code and BoltzTraP2 26.3.1", "known_error": "In our tests on 28 metals, its plasma frequencies missed the measured ones by 13% in the median and were mostly too high, most of all in the magnets Fe and FeSn, at 1.7 and 2.6 times the measured."}, "notes": ["BoltzTraP2 interpolated the bands from 4063 irreducible k-points. The sums over the Fermi surface are at 300 K, without spin–orbit coupling. The plasma frequency is Drude's, unscreened. All electrons are taken to have one mean free path λ, which isn't calculated. Correlations that make electrons heavier are left out."], "values": {"plasma_frequency_eV": 7.17, "rms_fermi_velocity_1e5_m_per_s": 6.94, "resistivity_times_mean_free_path_1e-16_ohm_m2": 7.01, "lowest_plasma_frequency_eV": 6.61, "highest_plasma_frequency_eV": 7.69, "resistivity_times_mean_free_path_along_best_axis_1e-16_ohm_m2": 6.18, "resistivity_times_mean_free_path_along_worst_axis_1e-16_ohm_m2": 8.11}, "structure": {"cell": {"a": 4.375, "b": 6.177, "c": 13.067}, "sites": [["Ta", "2a", 0, 0, 0], ["V", "2d", 0.5, 0, 0.5], ["V", "4i", 0, 0, 0.3331], ["V", "4j", 0.5, 0, 0.1679], ["Mo", "4h", 0, 0.2435, 0.5], ["Mo", "8l", 0, 0.2534, 0.1694]], "relaxed_in": "r²SCAN", "starting_structure": "a calculated one from the Alexandria database"}, "ground_state": {"method": "r²SCAN", "program": "dft", "energy_above_hull_meV_per_atom": 28, "magnetic_order": "none"}, "notes_on_the_results": {"notes": ["The plasma frequency is 7.69 eV along b, 7.18 along c and 6.61 along a, with a root mean square of 7.17. On their own k-mesh, these sums have 0.60 states per eV and atom at the Fermi level.", "The resistivity times λ is 6.18 × 10⁻¹⁶ Ω m² along b, 7.01 along c and 8.11 along a, with a harmonic mean of 7.01."]}, "run_times": {"this_property": ["r²SCAN single point with band energies, 13 runs (12 atoms, 243 k-points): from 10 s (bands at 77 k-points) to 43 s (bands at 1,016 k-points) on 16 vCPUs (AMD EPYC), summing to 5.1 min.", "BoltzTraP2, band interpolation and Boltzmann transport, 4 runs (12 atoms): from 11 s (13 bands, 77 irreducible k-points) to 24 s (14 bands, 1,331 irreducible k-points) on 4 vCPUs (AMD EPYC), summing to 59 s.", "BoltzTraP2, band interpolation and Boltzmann transport (12 atoms, 14 bands, 4,063 irreducible k-points): 1.8 min on 32 vCPUs (AMD EPYC).", "Together these used 2.4 vCPU-hours."]}}